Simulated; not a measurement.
{"formula": "NbFe2", "space_group": "P6_3/mmc", "property": "relaxed structure and ground state", "method": {"name": "PBEsol", "program": "VASP 6.6.1", "in_general": "The crystal is relaxed with density functional theory in VASP, a plane-wave PAW code, using PBEsol, a GGA functional, with spin. DFT starts from a learned potential's guess (PET-MAD or PET-OMat) where that lies near the starting structure, and from the starting structure too where the guess goes far. A few collinear magnetic orders are tried wherever a moment survives, and the relaxation keeps the starting symmetry unless such an order lowers it. All this is at 0 K, for perfectly ordered crystals, without zero-point energy, spin–orbit coupling, a Hubbard U or long-range dispersion forces. VASP gives the energies, forces and stresses, and our own optimiser moves the atoms and the cell, with the stress corrected for the finite cutoff."}, "structure": {"cell": {"a": 4.706, "c": 7.738}, "sites": [["Nb", "4f", "1/3", "2/3", 0.0659], ["Fe", "2a", 0, 0, 0], ["Fe", "6h", 0.8293, 0.6586, 0.25]], "relaxed_in": "PBEsol", "starting_structure": "a calculated one from the Materials Project", "before_relaxation": {"space_group": "P6_3/mmc", "cell": {"a": 4.777, "c": 8.078}, "sites": [["Nb", "4f", "1/3", "2/3", 0.0669], ["Fe", "2a", 0, 0, 0], ["Fe", "6h", 0.8297, 0.6594, 0.25]]}}, "values": {"volume_Å3_per_atom": 12.37, "density_g_per_cm3": 9.16, "formation_energy_eV_per_atom": -0.183, "band_gap_eV": 0.0, "magnetic_order": "ferrimagnetic", "net_spin_moment_μB_per_formula_unit": 0.4, "largest_atomic_spin_moment_μB": 0.88}, "notes_on_the_results": {"notes": ["Relaxed NbFe₂: space group P6_3/mmc, 12 atoms in the primitive cell, 12.37 Å³ per atom, 9.16 g/cm³", "Neighbours: Nb has 12 Fe (6 at 2.75, 3 at 2.76 and 3 at 2.78 Å) and 4 Nb (1 at 2.85 and 3 at 2.90 Å). Fe1 has 6 Fe at 2.38 Å and 6 Nb at 2.76 Å [icosahedron]. Fe2 has 6 Fe (2 at 2.30, 2 at 2.38 and 2 at 2.41 Å) and 6 Nb (4 at 2.75 and 2 at 2.78 Å) [icosahedron].", "Formation energy: −0.183 eV per atom, from bcc Nb (space group Im-3m) and hcp Fe (space group P6_3/mmc, antiferromagnetic in PBEsol, unlike the real metal; PBEsol puts this form 36 meV per atom lower than bcc Fe).", "Magnetism: ferrimagnetic, with a net moment of 0.40 μB per formula unit (μ₀M = 0.124 T). Spins are parallel out to 2.30 Å, and opposed in all of the Fe1–Fe2 pairs at 2.38 Å and in none of the Fe2–Fe2 pairs at 2.41 Å. The moments within atomic spheres, whose radii are about 0.4 of each atom's shortest bond and so grow with it, are Nb −0.10, Fe1 −0.88, Fe2 0.65 μB.", "This is the lowest state found from 30 collinear starts. On the structure relaxed from parallel spins, rougher runs with fewer k-points give the states these energies in meV per Fe, by the share of pairs that are opposed: this order (none of Fe2–Fe2 at 2.30 Å, all of Fe1–Fe2 at 2.38 Å, none of Fe2–Fe2 at 2.41 Å, all of Fe1–Fe2 at 4.06 Å and none of Fe2–Fe2 at 4.12 Å), 0; none of Fe2–Fe2 at 2.30 Å, none at 2.41 Å and all at 4.12 Å (0.8 μB on only 3/4 of the Fe), +5.9; none of Fe2–Fe2 at 2.30 Å, none at 2.41 Å and all at 4.12 Å (0.9 μB on only 3/4 of the Fe), +5.9; all of Fe2–Fe2 at 2.30 Å, all at 2.41 Å and all at 4.12 Å (0.4 to 0.9 μB on only half of the Fe), +10.2. Some spins of a parallel start turned over by themselves, so there is no relaxed parallel state to compare with. One of the rougher runs did end with its spins parallel on Fe2 with Fe1 and the smaller Fe2 opposed (0.3 to 0.9 μB on Fe), at +6.9 on the list's scale. The list leaves out further states, from +6.9 up.", "Band gap (PBEsol): none, so it is a metal. The density of states at the Fermi level, averaged over about 0.1 eV, is 0.91 per eV per atom. Its spin polarisation is 8%, in favour of the majority spin."]}, "run_times": {"this_calculation": ["VASP, PBEsol single point, 34 runs (12 atoms): from 1.8 min (196 k-points, light settings) to 73 min (196 k-points, spin-polarised, light settings) on 16 vCPUs, summing to 4.6 h.", "VASP, PBEsol single point, 5 runs (24 atoms, spin-polarised): from 21 min to 2.0 h (both of those: 96 k-points, light settings) on 32 vCPUs, summing to 4.5 h.", "The learned potential PET-OMat, finite-difference Hessian to precondition DFT's relaxation, 15 runs: from 7 s to 15 s (both of those: 12 atoms) on 4 vCPUs (AMD EPYC), summing to 2.6 min.", "VASP, PBEsol relaxation, 14 runs (12 atoms, spin-polarised): from 15 min (196 k-points, 4 steps) to 2.0 h (196 k-points, 12 steps) on 16 vCPUs, summing to 8.5 h.", "VASP, PBEsol relaxation (24 atoms, 72 k-points, spin-polarised, 7 steps): 2.2 h on 32 vCPUs (AMD EPYC).", "VASP, PBEsol single point with band energies (12 atoms, 405 k-points, bands at 88 k-points, spin-polarised): 20 min on 16 vCPUs (AMD EPYC).", "Together these used 430 vCPU-hours."]}}